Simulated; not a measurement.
{"formula": "LiSr3Be3(BO3)3F4", "space_group": "R3m", "property": "band gap", "method": {"name": "HSE06, without phonons or spin–orbit coupling, but for the values that name the coupling", "program": "dft"}, "notes": ["Coordinates of k are in the reciprocal axes of the conventional cell."], "structure": {"cell": {"a": 10.45, "c": 8.321}, "sites": [["Li", "3a", 0, 0, -0.0008], ["Sr", "9b", 0.1329, 0.8671, 0.7229], ["Be", "9b", 0.2427, 0.7573, 0.0248], ["B", "9b", 0.1569, 0.8431, 0.2509], ["O", "9b", 0.2315, 0.7685, 0.2139], ["O", "18c", 0.0066, 0.2449, 0.2705], ["F", "3a", 0, 0, 0.3261], ["F", "9b", 0.2449, 0.7551, 0.562]], "relaxed_in": "r²SCAN", "starting_structure": "a calculated one from the Materials Cloud three-dimensional crystals database, as copied in the data set Massive Atomic Diversity"}, "values": {"band_gap_eV": 6.79, "gap_type": "indirect", "valence_top_at": "zone-boundary point k = (0, 1, 0.5)", "conduction_bottom_at": "Γ", "least_direct_gap_eV": 6.84, "least_direct_gap_at": "Γ", "band_gap_with_spin_orbit_eV": 6.79}, "ground_state": {"method": "r²SCAN", "program": "dft", "energy_above_hull_meV_per_atom": 50, "band_gap_eV": 5.61, "magnetic_order": "none"}, "notes_on_the_results": {"notes": ["Spin–orbit coupling doesn't change the gap in r²SCAN on this structure, and so is taken not to change HSE06's."], "on_the_method": {"known_error": "In our tests on 19 crystals other than halides to which it gave over 6 eV, HSE06 missed the measured gap, mostly an edge of absorption, by 0.65 eV on average, and was usually too narrow."}}, "run_times": {"this_property": ["HSE06 single point with band energies (23 atoms, 3×3×3 k-mesh, bands at 3 k-points): 29 s on 16 vCPUs (AMD EPYC).", "r²SCAN+SOC single point with band energies (23 atoms, 54 k-points, with a search for the band edges over many further k-points): 47 s on 16 vCPUs (AMD EPYC).", "Together these used 20 vCPU-minutes.", "Of these, the runs added for a study of the band edges with spin–orbit coupling (methods run: r²SCAN+SOC) used 13 vCPU-minutes.", "A calculation may also rest on runs that weren't added for it."]}}